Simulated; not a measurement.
{"formula": "C3H6Cl9N7OP6", "space_group": "P-1", "property": "Bader charges", "method": {"name": "r²SCAN+rVV10, with Bader's analysis of the density", "program": "our DFT code", "known_error": "In our tests on over 100 crystals, our DFT code's and VASP's mean charges of an element differed by 0.01 e in the median, and by about 0.3 e at most, in perchlorates, where our DFT code's match a calculation with all the electrons."}, "notes": ["Sites are numbered by element in the order of the structure's list, and are given only where an element's atoms differ by 0.05 e or more.", "A Bader charge is not an oxidation state: in a salt it's usually smaller, and in an alloy it also counts how the atoms share the space.", "Our own script averages the atoms' charges, and gives any maximum of the density on a bond between two like atoms of a non-metal or metalloid to those atoms.", "The remaining notes are on the crystal's structure and ground state.", "In a crystal of molecules, the gap in r²SCAN+rVV10 was typically 35 to 45% narrower than by G₀W₀ in our tests."], "structure": {"cell": {"a": 8.151, "b": 8.904, "c": 14.943, "alpha": 96.34, "beta": 94.72, "gamma": 101.38}, "sites": [["C", "2i", -0.0004, 0.3555, 0.1929], ["C", "2i", 0.0965, 0.3502, 0.1108], ["C", "2i", 0.1913, 0.5083, 0.0984], ["H", "2i", 0.0114, 0.3005, 0.0501], ["H", "2i", 0.0702, 0.7586, 0.7988], ["H", "2i", 0.0839, 0.3999, 0.2549], ["H", "2i", 0.1864, 0.2758, 0.1198], ["H", "2i", 0.2549, 0.5073, 0.0372], ["H", "2i", 0.2827, 0.5604, 0.1567], ["P", "2i", 0.0419, 0.9119, 0.2709], ["P", "2i", 0.0498, 0.3638, 0.8406], ["P", "2i", 0.2345, 0.1352, 0.8524], ["P", "2i", 0.3205, 0.6006, 0.7911], ["P", "2i", 0.3394, 0.732, 0.6354], ["P", "2i", 0.4351, 0.458, 0.6418], ["O", "2i", 0.0724, 0.6095, 0.0862], ["N", "2i", 0.0559, 0.7387, 0.2482], ["N", "2i", 0.1269, 0.0389, 0.7637], ["N", "2i", 0.1252, 0.5416, 0.8158], ["N", "2i", 0.1973, 0.2976, 0.8879], ["N", "2i", 0.3285, 0.7502, 0.7411], ["N", "2i", 0.3884, 0.4603, 0.7426], ["N", "2i", 0.4411, 0.6102, 0.5949], ["Cl", "2i", 0.0908, 0.9724, 0.4044], ["Cl", "2i", 0.1028, 0.6821, 0.5696], ["Cl", "2i", 0.2131, 0.0046, 0.9554], ["Cl", "2i", 0.2365, 0.0557, 0.2263], ["Cl", "2i", 0.2754, 0.2812, 0.5641], ["Cl", "2i", 0.345, 0.6075, 0.3646], ["Cl", "2i", 0.434, 0.9364, 0.5989], ["Cl", "2i", 0.4608, 0.6717, 0.9119], ["Cl", "2i", 0.4778, 0.1535, 0.8364]], "relaxed_in": "r²SCAN+rVV10", "starting_structure": "a measured one from the Crystallography Open Database"}, "values": {"mean_charges_e": {"C": 0.23, "H": 0.06, "P": 3.42, "O": -1.38, "N": -2.1, "Cl": -0.62}, "charges_of_unlike_sites_e": {"C1": 0.27, "C2": 0.02, "C3": 0.41, "H1": 0.06, "H2": 0.1, "H3": 0.05, "H4": 0.05, "H5": 0.08, "H6": 0.06, "P1": 3.33, "P2": 3.7, "P3": 3.34, "P4": 3.5, "P5": 3.33, "P6": 3.34, "N1": -2.14, "N2": -2.11, "N3": -1.92, "N4": -2.15, "N5": -2.13, "N6": -2.14, "N7": -2.11}, "mean_basin_volumes_Å3": {"C": 8.0, "H": 6.1, "P": 4.3, "O": 14.5, "N": 17.8, "Cl": 32.1}}, "ground_state": {"method": "r²SCAN+rVV10", "program": "our DFT code", "energy_above_hull_meV_per_atom": 111, "magnetic_order": "none"}, "notes_on_the_results": {"notes": ["The basins leave out 2% of the cell, where the density is under 0.001 electrons per bohr³."]}, "run_times": {"this_property": ["Our DFT code, r²SCAN+rVV10 single point with Bader charges (64 atoms, 40 k-points): 95 s on 16 vCPUs (Intel Xeon)."]}}